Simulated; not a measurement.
{"formula": "RbLiCu2Cl4", "space_group": "I222", "property": "electric field gradients and quadrupole couplings", "method": {"name": "r²SCAN+rVV10", "program": "dft", "known_error": "In our tests on 74 crystals, 83 quadrupole couplings of various elements lay typically 10% from the measured ones, and within 25% four times in five, though small ones can be far off."}, "notes": ["The gradients are for atoms at rest. Vzz is the tensor's principal value of largest size. A coupling is the size of eQVzz/h, for the isotope's tabulated quadrupole moment Q (Stone, IAEA, INDC(NDS)-0833, 2021).", "The remaining notes are on the crystal's structure and ground state.", "r²SCAN binds monovalent Cu in halides too weakly against divalent Cu and the metal, by 0.3 to 0.5 eV for each Cu atom in our tests against measurement. So it makes the real CuCl, CuBr and CuI unstable, and halides with less Cu too stable.", "r²SCAN+rVV10 puts Cu's and Ag's filled d levels too high, so such a compound's gap is typically 1 to 2 eV too narrow, and can close."], "structure": {"cell": {"a": 6.345, "b": 7.455, "c": 8.177}, "sites": [["Rb", "2a", 0, 0, 0], ["Li", "2c", 0, 0, 0.5], ["Cu", "4j", 0, 0.5, 0.1564], ["Cl", "8k", 0.229, 0.1699, 0.3306]], "relaxed_in": "r²SCAN+rVV10", "starting_structure": "a calculated one from the Alexandria database"}, "values": {"sites": {"Rb": {"Vzz_1e21_V_per_m2": 2.36, "asymmetry": 0.49, "isotope": "87Rb", "quadrupole_coupling_size_MHz": 7.62, "highest_NQR_line_MHz": 3.96}, "Li": {"Vzz_1e21_V_per_m2": 0.024, "asymmetry": 0.52, "isotope": "7Li", "quadrupole_coupling_size_MHz": 0.023, "highest_NQR_line_MHz": 0.012}, "Cu": {"Vzz_1e21_V_per_m2": -8.05, "asymmetry": 0.22, "Vzz_axis": "towards a neighbouring Cl", "isotope": "63Cu", "quadrupole_coupling_size_MHz": 42.8, "highest_NQR_line_MHz": 21.6}, "Cl": {"Vzz_1e21_V_per_m2": 9.34, "asymmetry": 0.2, "isotope": "35Cl", "quadrupole_coupling_size_MHz": 18.4, "highest_NQR_line_MHz": 9.28}}}, "ground_state": {"method": "r²SCAN+rVV10", "program": "dft", "energy_above_hull_meV_per_atom": 41, "magnetic_order": "none"}, "notes_on_the_results": {"notes": ["By Löwdin's projections, Cu's d orbitals hold 9.81 electrons, and dxy + dx²−y² − (dxz + dyz)/2 − dz² is +0.16, with z along the axis of Vzz. These counts move charge from anions to cations, so they compare only between sites with like neighbours, and to about 0.03 electron. A positive imbalance makes Vzz more positive, but uneven p orbitals, which aren't counted, often outweigh it."]}, "run_times": {"this_property": ["r²SCAN+rVV10 single point with electric field gradients (8 atoms, 6×6×6 k-mesh): 23 s on 4 vCPUs (Intel Xeon).", "r²SCAN+rVV10 single point (8 atoms, 6×6×6 k-mesh): 37 s on 4 vCPUs (Intel Xeon).", "Together these used 4.0 vCPU-minutes."]}}